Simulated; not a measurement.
{"formula": "La4PdAu", "space_group": "P4/mcc", "property": "magnetic ground state among collinear orders", "method": {"name": "r²SCAN", "program": "dft", "known_error": "On metals with no moment on V to Ni or in an f shell in our tests, it told rightly whether a magnet has a net moment or is an antiferromagnet in 4 of 7, gave moments to 7 of 18 that have no magnetic order, and made weak magnets' moments several times too large. Its competing phases and elements may have used any of our builds. Put on one zero, their energies agreed within 0.13 meV per atom in nine of ten, but about one magnetic run in fifty ended in another state."}, "notes": ["The moments are spins alone, and a site's is that within a sphere whose radius is about 0.4 of its atom's shortest bond.", "The values leave out spin–orbit coupling.", "r²SCAN can give a metal moments that are too large, or that the real one lacks, and can choose the wrong order."], "caution": "Some of these results are doubtful; see the notes after them.", "values": {"magnetic_order": "antiferromagnetic", "kind_of_order_is_decided_in_this_method": true, "net_moment_μB_per_formula_unit": 0.0, "site_moments_μB": {"La": [0.06, -0.06]}, "list_of_orders": [{"order": "the ground state's order (spins opposed in 1/3 of the La–La pairs at 3.69 Å and half at 4.23 Å)", "energy_meV_per_magnetic_atom": -28}, {"order": "spins opposed in 2/3 of the La–La pairs at 3.69 Å and none at 4.23 Å", "energy_meV_per_magnetic_atom": -14.8}, {"order": "spins opposed in none of the La–La pairs at 3.69 Å and half at 4.23 Å", "energy_meV_per_magnetic_atom": -10.3}, {"order": "parallel spins", "energy_meV_per_magnetic_atom": 0}]}, "structure": {"cell": {"a": 7.399, "c": 6.637}, "sites": [["La", "8m", 0.1713, 0.3211, 0], ["Pd", "2a", 0, 0, 0.25], ["Au", "2c", 0.5, 0.5, 0.25]], "relaxed_in": "r²SCAN", "starting_structure": "a calculated one from the Alexandria database"}, "ground_state": {"method": "r²SCAN", "program": "dft", "energy_above_hull_meV_per_atom": 47}, "notes_on_the_results": {"notes": ["By their coarse meshes of k-points, the list's energies can be several meV off.", "Spins are opposed in 1/3 of the La–La pairs at 3.67 Å and in all at 3.81 Å.", "This is the lowest state found from 38 collinear starts. The list's distances and energies, per La, are from rougher runs with fewer k-points, on the structure relaxed from parallel spins. With the two compared states relaxed and with the full k-points, this state lies 31 meV per La below parallel spins. The list leaves out the state without moments, which lies at +6.2."]}}